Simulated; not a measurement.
{"fragment": "cyclo[CH2CH2CH2CH2CH2CH2CHCH]", "formula": "C8H14", "face": "Pt(111)", "about": "Part of a network of reactions for the thermal atomic layer deposition of Pt on itself. The slab was cut from the crystal at rev-vdW-DF2's lattice (a = 3.954 Å), and is 6.8 Å thick, with its lowest 50% of atoms held. In rev-vdW-DF2's tests of this slab with Cl, CO and an adatom, a finer k-mesh than the energies' moved an energy of adsorption by up to 0.02 eV (1.5%), a wider cell (where the site was the same) by 0.03 eV (1.7%), and more held layers by 0.04 eV (2.7%), where the percentages are of those energies' mean size.", "method": "Plane-wave PAW DFT. rev-vdW-DF2 made the structures and vibrations, from starts that learned potentials proposed, and r²SCAN+rVV10, optB88-vdW and RPBE are single points on those structures. optB88-vdW is close kin to rev-vdW-DF2, so their agreement shows little, and RPBE has no dispersion, so it binds large fragments too weakly. A star marks what is adsorbed. Each fragment is alone in its cell on a clean face, where a film that grows is crowded and rough. Energies are electronic, with no zero-point energy unless they say so. The slab is Pt76, with its lowest 38 atoms held, in a cell of 1.29 nm² by 27.5 Å, with a dipole correction. Its k-mesh is 2×2 shifted for structures and 3×3 shifted for energies, which are extrapolated from a Gaussian smearing of 0.2 eV. Each energy had a search for lower electronic states. rev-vdW-DF2's also tested for a magnet, and the other methods have spin only where it found one. Free molecules and solids were relaxed in rev-vdW-DF2 too, in cells and meshes of their own, and each method has one cutoff for them and the slab. Atoms count as bonded within 1.22 times the sum of their covalent radii plus 0.1 Å, and hollows of different stacking aren't told apart. Wavenumbers are with the slab held still, so by the reduced mass the stretch of a bond to one of its atoms is too low, by up to about half where that atom is much the lighter.", "search": "The learned potential PET-MAD relaxed 112 starts, which were made by docking it at random sites. It then tried 96 changes to the lowest. Another learned potential relaxed 144 more starts. DFT relaxed 3 of the proposed structures.", "known_errors": ["Against 9 binding energies of H, O and small molecules on Ru, Rh and Ir, derived from measurements, the mean absolute error was 0.33 eV (29% of the mean size) in rev-vdW-DF2, 0.49 (43%) in r²SCAN+rVV10, 0.33 (29%) in optB88-vdW and 0.29 (25%) in RPBE. In rev-vdW-DF2, all of them were too strong. RPBE's error is mostly that of NH₃ and two alkanes, which it binds too weakly or not at all. In rev-vdW-DF2, 7 differences between them of over 0.2 eV (0.61 on average) were 25% off, and 100% had the right sign. So rev-vdW-DF2 missed our pass mark (0.2 eV and 25%, with differences under 50% off and 85% right in sign). Trends between faces are barely tested. No measured case had a halogen, a precursor or a large ligand, or was on Mo or a compound.", "A random 75 early fragments were searched again, about three times as hard and from another seed. In rev-vdW-DF2 that found a state over 0.1 eV lower (3% of a mean formation energy) in 6 of them, by at most 0.8 eV. The larger ones among them had had about 50 to 65 starts on PET-MAD, where later ones have 112."], "adsorption_energy_eV": {"reaction": "cyclo[CH2CH2CH2CH2CH2CH2CHCH](g) → cyclo[CH2CH2CH2CH2CH2CH2CHCH]*", "rev-vdW-DF2": -1.8, "r²SCAN+rVV10": -2.17, "optB88-vdW": -1.83, "RPBE": -0.41, "range": "1.76 eV, 113% of their mean size (0.37 eV without RPBE)", "signs": "agree"}, "formation_energy_eV": {"reaction": "8 CH4(g) → cyclo[CH2CH2CH2CH2CH2CH2CHCH]* + 9 H2(g)", "rev-vdW-DF2": 5.06, "r²SCAN+rVV10": 5.56, "optB88-vdW": 4.99, "RPBE": 7.66, "range": "2.67 eV, 46% of their mean size (0.57 eV without RPBE)", "signs": "agree"}, "desorption": {"about": "Whole, by detailed balance with an ideal gas, assuming that every collision sticks with no barrier, on 15 sites a nm². It may react sooner. The adsorbate's atoms vibrate harmonically on a rigid slab, with imaginary modes and those under 50 cm⁻¹ raised to that, which understates the entropy of what is loosely bound.", "°C": [200, 300, 400], "rev-vdW-DF2_zero_point_change_on_adsorbing_eV": 0.02, "free_energy_of_adsorption_at_10_Pa_eV": {"rev-vdW-DF2": [-0.39, -0.11, 0.18], "r²SCAN+rVV10": [-0.76, -0.48, -0.19], "optB88-vdW": [-0.43, -0.14, 0.14]}, "log10_rate_constant_per_s": {"rev-vdW-DF2": [-0.3, 2.9, 5.1], "r²SCAN+rVV10": [-4.3, -0.4, 2.4], "optB88-vdW": [-0.7, 2.6, 4.9], "range": [4.0, 3.3, 2.7]}, "unbound_at_this_structure_or_too_weakly_bound_for_a_rate_in": ["RPBE"]}, "in_rev-vdW-DF2": {"bonded": "C to 1 Pt (×2)", "bonds_to_the_slab_Å": {"C1–Pt(s)": [2.12], "C3–Pt(s)": [2.12]}, "own_bonds_Å": {"C1–C3": 1.5, "C3–C5": 1.52, "C5–C8": 1.55, "C8–C11": 1.54, "C11–C14": 1.54, "C14–C17": 1.53, "C1–C20": 1.52, "C17–C20": 1.54}, "bader_charge_e": 0.13, "bader_charges_e": {"C1": -0.04, "C3": -0.04, "C5": 0.04, "C8": 0.04, "C11": 0.04, "C14": 0.05, "C17": 0.05, "C20": 0.04}, "work_function_eV": {"clean": 5.95, "with_it": 5.05}, "d_band_centre_of_the_bonded_atoms_when_clean_eV": -2.18, "largest_move_of_a_slab_atom_Å": 0.18, "wavenumbers_cm-1": "39 57 62 105 168 172 181 247 268 310 350 364 462 501 548 642 723 763 797 810 832 892 915 945 961 975 1010 1014 1048 1070 1084 1100 1124 1169 1203 1215 1219 1264 1273 1285 1299 1315 1325 1335 1344 1350 1411 1416 1426 1431 1444 1450 2879 2886 2917 2926 2931 2934 2939 2948 2950 2955 2962 2965 2971 2975", "poses_and_their_eV_above_it_on_the_structures_mesh": [["C to 1 Pt (×2)", 0.0], ["C to 1 Pt (×2)", 0.02], ["C to 1 Pt (×2)", 0.12]], "structure_Å": "C1 0.00 0.00 2.19; H2 0.70 0.81 2.43; C3 -1.41 0.50 2.20; H4 -2.12 -0.29 2.51; C5 -1.65 1.79 2.97; H6 -0.96 2.57 2.60; H7 -2.67 2.16 2.78; C8 -1.46 1.67 4.51; H9 -2.17 0.92 4.91; H10 -1.78 2.64 4.93; C11 -0.02 1.36 4.98; H12 0.69 1.72 4.21; H13 0.19 1.97 5.87; C14 0.28 -0.10 5.35; H15 -0.14 -0.29 6.35; H16 1.37 -0.23 5.45; C17 -0.27 -1.20 4.44; H18 -0.06 -2.18 4.90; H19 -1.37 -1.13 4.39; C20 0.28 -1.26 3.00; H21 -0.19 -2.13 2.50; H22 1.36 -1.45 3.01; Pt(s) 0.54 -0.31 0.16; Pt(s) -1.98 0.77 0.17"}, "run_times": ["a search for a fragment's poses with the learned potential PET-MAD (98 atoms): 530 s on 16 vCPUs (Intel Xeon).", "relaxations with a learned potential, and not DFT (98 atoms): 22 s on one shared H100.", "rev-vdW-DF2 relaxation of a slab, 4 runs (76 to 98 atoms): 85 to 479 s each on 16 vCPUs (AMD EPYC, Intel Xeon).", "rev-vdW-DF2 single point on a slab, with a search for lower electronic states, 3 runs (76 to 98 atoms): 122 to 1,345 s each on 16 vCPUs (Intel Xeon).", "r²SCAN+rVV10 single point on a slab, with a search for lower electronic states, 2 runs (76 to 98 atoms): 477 to 577 s each on 16 vCPUs (AMD EPYC, Intel Xeon).", "optB88-vdW single point on a slab, with a search for lower electronic states, 2 runs (76 to 98 atoms): 224 to 229 s each on 16 vCPUs (Intel Xeon).", "RPBE single point on a slab, with a search for lower electronic states, 2 runs (76 to 98 atoms): 151 to 178 s each on 16 vCPUs (Intel Xeon).", "rev-vdW-DF2 force constants of an adsorbate by finite differences in the DFT code, 4 runs (98 atoms): 854 to 1,967 s each on 16 vCPUs (AMD EPYC, Intel Xeon)."]}